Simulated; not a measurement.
{"formula": "K2Cu2PdCl6", "space_group": "C2/m", "property": "spin–orbit splittings at the band edges", "method": {"name": "r²SCAN with spin–orbit coupling", "program": "dft", "known_error": "In our tests on 11 semiconductors with no atom heavier than tellurium, r²SCAN's split-off energies were typically 5% under the measured ones (in Carrier and Wei, arXiv:cond-mat/0403409), while its gaps are usually too narrow, and its spin splittings have had only one test against measurement (Sakano et al., arXiv:1205.3005)."}, "notes": ["The bands, and so the gap, were made self-consistent with spin–orbit coupling, with no atom moved.", "The crystal has an inversion, which with time reversal keeps every level twofold, so no band's spins are split.", "Coordinates of k are in the reciprocal axes of the conventional cell.", "The remaining notes are on the crystal's structure and ground state.", "r²SCAN binds monovalent Cu in halides too weakly against divalent Cu and the metal, by 0.3 to 0.5 eV for each Cu atom in our tests against measurement. So it makes the real CuCl, CuBr and CuI unstable, and halides with less Cu too stable.", "r²SCAN+rVV10 puts Cu's and Ag's filled d levels too high, so such a compound's gap is typically 1 to 2 eV too narrow, and can close."], "values": {"r²SCAN_gap_without_the_coupling_eV": 0.68, "r²SCAN_gap_with_the_coupling_eV": 0.67, "valence_top_at": "zone-boundary point k = (0, 0, 0.5)", "conduction_bottom_at": "near k = (0, 0.5, 0.5)", "valence_spin_splitting_meV": 0, "valence_spin_splitting_coefficient_α_eV_Å": 0, "conduction_spin_splitting_meV": 0, "conduction_spin_splitting_coefficient_α_eV_Å": 0}, "structure": {"cell": {"a": 13.45, "b": 6.787, "c": 5.772, "beta": 100.42}, "sites": [["K", "4i", 0.2113, 0, 0.7031], ["Cu", "4i", 0.4736, 0, 0.2649], ["Pd", "2a", 0, 0, 0], ["Cl", "4i", 0.3086, 0, 0.2306], ["Cl", "8j", 0.0746, 0.2385, 0.2634]], "relaxed_in": "r²SCAN+rVV10", "starting_structure": "a calculated one from the Alexandria database"}, "ground_state": {"method": "r²SCAN+rVV10", "program": "dft", "energy_above_hull_meV_per_atom": 33, "magnetic_order": "none"}, "notes_on_the_results": {"notes": ["Without the coupling, neither edge is a threefold level that lies clear of the other bands, so no split-off energy is given."]}, "run_times": {"this_property": ["r²SCAN single point, 2 runs (11 atoms): 12 s (48 k-points) and 27 s (189 k-points) on 4 vCPUs (Intel Xeon).", "r²SCAN single point with band energies (11 atoms, 96 k-points, bands at 159 k-points): 13 s on 16 vCPUs (Intel Xeon).", "r²SCAN single point with band energies (11 atoms, 96 k-points, bands at 39 k-points): 27 s on 4 vCPUs (Intel Xeon).", "r²SCAN+SOC single point with band energies (11 atoms, 60 k-points, with a search for the band edges over many further k-points): 49 s on 16 vCPUs (Intel Xeon).", "Together these used 21 vCPU-minutes."]}}